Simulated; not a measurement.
{"formula": "Sr3IrZn3", "space_group": "C2/m", "property": "plasma frequency and Fermi velocity", "method": {"name": "r²SCAN", "program": "The DFT code and BoltzTraP2 26.3.1", "known_error": "In our tests on 28 metals, its plasma frequencies missed the measured ones by 13% in the median and were mostly too high, most of all in the magnets Fe and FeSn, at 1.7 and 2.6 times the measured."}, "notes": ["BoltzTraP2 interpolated the bands from 3032 irreducible k-points. The sums over the Fermi surface are at 300 K, without spin–orbit coupling. The plasma frequency is Drude's, unscreened. All electrons are taken to have one mean free path λ, which isn't calculated. Correlations that make electrons heavier are left out."], "values": {"plasma_frequency_eV": 2.71, "rms_fermi_velocity_1e5_m_per_s": 3.51, "resistivity_times_mean_free_path_1e-16_ohm_m2": 26.9, "lowest_plasma_frequency_eV": 2.11, "highest_plasma_frequency_eV": 3.25, "resistivity_times_mean_free_path_along_best_axis_1e-16_ohm_m2": 20.1, "resistivity_times_mean_free_path_along_worst_axis_1e-16_ohm_m2": 36.6}, "structure": {"cell": {"a": 11.469, "b": 4.392, "c": 15.756, "beta": 107.53}, "sites": [["Sr", "4i", 0.0247, 0, 0.3913], ["Sr", "4i", 0.107, 0, 0.9214], ["Sr", "4i", 0.2563, 0, 0.2464], ["Ir", "4i", 0.2747, 0, 0.6165], ["Zn", "4i", 0.3111, 0, 0.4619], ["Zn", "4i", 0.4033, 0, 0.9194], ["Zn", "4i", 0.4407, 0, 0.7615]], "relaxed_in": "r²SCAN", "starting_structure": "a calculated one from the Alexandria database"}, "ground_state": {"method": "r²SCAN", "program": "dft", "energy_above_hull_meV_per_atom": 20, "magnetic_order": "none"}, "notes_on_the_results": {"notes": ["The plasma frequency is 3.25 eV along b, 2.64 at 8° from the normal to the ab plane and 2.11 at 8° from a, with a root mean square of 2.71. On their own k-mesh, these sums have 0.62 states per eV and atom at the Fermi level.", "The resistivity times λ is 20.1 × 10⁻¹⁶ Ω m² along b, 29.1 at 2° from the normal to the ab plane and 36.6 at 2° from a, with a harmonic mean of 26.9."]}, "run_times": {"this_property": ["r²SCAN single point with band energies, 10 runs (14 atoms, 120 k-points): from 20 s (bands at 64 k-points) to 1.7 min (bands at 1,516 k-points) on 16 vCPUs (AMD EPYC), summing to 9.8 min.", "BoltzTraP2, band interpolation and Boltzmann transport, 5 runs (14 atoms): from 3 s (8 bands, 64 irreducible k-points) to 40 s (9 bands, 3,032 irreducible k-points) on 4 vCPUs (Intel Xeon), summing to 56 s.", "Together these used 2.7 vCPU-hours."]}}